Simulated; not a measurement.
{"material": "amorphous Sb₁₆Se₅₀Te₃₄", "nominal_atomic_percent": {"Sb": 16.0, "Se": 50.0, "Te": 34.0}, "how_its_cells_were_made": "A learned potential (a NEP) cooled 6 melts of about 100 atoms (starting temperature 1200 K) at 0.7 K/ps, under 0.3 GPa, and another, PET-MAD, annealed them. VASP, in r²SCAN+rVV10 without spin, then relaxed each glass's atoms and volume at 0 K. The melts were cooled under a load, which was chosen to bring six trial glasses near their measured densities. So fast a quench leaves more disorder than a real glass has, and the composition may really crystallise or unmix.", "cells": 6, "density": {"method": "The volume that VASP's r²SCAN+rVV10 gave after the learned potential's quench.", "known_error": "It was about 4% under the measured density in 32 chalcogenide glasses and films.", "g_per_cm3": 5.25}, "thermal_conductivity": {"method": "Calculated by the harmonic theory of Allen and Feldman, in r²SCAN+rVV10 without spin, by our plane-wave PAW DFT code. That relaxed each cell's atoms again at its volume, to 0.003 eV/Å, and found its force constants by perturbation theory, at 300 eV and Γ. They were interpolated to 4×4×4 wavevectors, with the long-ranged forces of the Born charges. Those forces are left out in cells 1, 2, 3, 4 and 6, where the filled and empty levels at that k-point, which may be a defect's, lie within 0.5 eV, and the levels there are smeared by 0.05 eV. A mode's diffusivity sums its couplings to the others by the heat flux, and we gave that sum's delta function a Gaussian's standard deviation of 0.3 to 0.31 meV, which is four spacings of the lower half of the modes. The modes have Bose–Einstein statistics, and the structure is frozen at every temperature. Anharmonicity, the long free paths of sound waves, any electrons' heat and a film's interfaces are left out.", "known_error": "It usually reads low, and it failed its check on changes. For about 35 chalcogenide glasses and films at room temperature, it gave a median of about 0.75 of the measured value, and 0.6 to 1.15 for eight in ten. Most bulk selenides read about 0.7, as did Ge₂Sb₂Te₅, the best-measured film, while one laboratory's films and two Te-rich glasses mostly read high. It followed the changes among bulk Ge–Ga–Se glasses, but among like tellurides it did worse than assuming none. Other temperatures are unchecked, and many such glasses soften or crystallise below 600 K.", "numerical_tests": "In tests on about ten chalcogenide cells, another k-point moved the value at 300 K by up to 4%, and the recommended 500 eV by about 1% at most. Leaving out the Born charges' forces lowered it by 2 to 6%. VASP's force constants, with our own sum, gave 7% more in one cell. Twice the atoms moved GeSe₂'s by −1 ± 3%.", "cautions": ["Some of these results are doubtful; see the notes after them."], "at_300_k_w_per_m_k": 0.144, "its_standard_error_over_the_cells": 0.004, "by_cell_at_300_k_w_per_m_k": {"1": 0.148, "2": 0.138, "3": 0.139, "4": 0.16, "5": 0.137, "6": 0.14}, "thermal_diffusivity_at_300_k_mm2_per_s": 0.116, "by_temperature_w_per_m_k": {"100 K": 0.134, "150 K": 0.14, "200 K": 0.142, "250 K": 0.143, "300 K": 0.144, "400 K": 0.145, "500 K": 0.145, "600 K": 0.145}, "notes_on_the_results": {"cautions": ["In cells 3, 4 and 6, some interpolated modes away from Γ are imaginary, and are left out."]}}, "minimum_thermal_conductivity": {"method": "Cahill and Pohl's formula, for comparison, with the speeds of sound from Voigt's averages of VASP's r²SCAN+rVV10 elastic constants. For those a learned potential proposed how the ions follow a strain.", "known_error": "It reads high. For about 35 chalcogenides, the value at 300 K was a median 1.3 times the measured one, and 1.1 to 2.1 for eight in ten. Such cells' Young's moduli average about 14% under the measured ones, so the speeds are probably a little low.", "longitudinal_and_transverse_speeds_km_per_s": [2.15, 1.11], "at_300_k_w_per_m_k": 0.24, "at_high_temperature_w_per_m_k": 0.24}, "thermodynamics": {"method": "Our harmonic sums over the same r²SCAN+rVV10 modes of our DFT code, at constant volume.", "known_error": "They weren't checked against measurements. They leave out anharmonicity, expansion, the glass transition and the configurational entropy.", "heat_capacity_j_per_g_k": {"100 K": 0.194, "150 K": 0.218, "200 K": 0.228, "250 K": 0.234, "300 K": 0.236, "400 K": 0.24, "500 K": 0.241, "600 K": 0.242}, "vibrational_entropy_at_300_k_j_per_k_and_mole_of_atoms": 47.5, "zero_point_energy_mev_per_atom": 19.9}, "vibrations": {"method": "Our sums over the same harmonic r²SCAN+rVV10 modes and Allen–Feldman diffusivities of our DFT code, with the cells pooled. A participation ratio is 1 where all atoms share a mode's energy equally.", "known_error": "They weren't checked against measurements. In four cells of various glasses, VASP's wavenumbers agreed within about 5 cm⁻¹ (root mean square). So small a cell describes the lowest band poorly, and overstates a localised mode's participation ratio.", "columns": ["per cent of the modes", "their mean diffusivity in mm²/s", "per cent of the conductivity at 300 K", "their mean participation ratio at Γ", "per cent of the infrared intensity at Γ, by the Born charges of cell 5"], "by_wavenumber_per_cm": {"0 to 20": [3.8, 0.416, 14.0, 0.42, 0.5], "20 to 40": [11.9, 0.259, 27.3, 0.49, 4.0], "40 to 60": [13.8, 0.175, 21.4, 0.47, 5.6], "60 to 80": [13.8, 0.129, 15.6, 0.44, 9.8], "80 to 100": [12.0, 0.093, 9.8, 0.37, 7.7], "100 to 120": [8.1, 0.059, 4.2, 0.25, 7.9], "120 to 140": [4.5, 0.033, 1.3, 0.13, 5.2], "140 to 160": [5.9, 0.033, 1.7, 0.12, 19.3], "160 to 180": [6.3, 0.03, 1.6, 0.14, 12.6], "180 to 200": [7.1, 0.028, 1.6, 0.14, 14.5], "200 to 220": [8.1, 0.02, 1.4, 0.12, 8.8], "220 to 240": [3.4, 0.006, 0.2, 0.05, 3.6], "240 to 260": [0.9, 0.0, 0.0, 0.02, 0.2], "260 to 280": [0.3, 0.0, 0.0, 0.02, 0.3], "280 to 300": [0.1, 0.0, 0.0, 0.02, 0.0]}}, "run_times": ["r²SCAN+rVV10 relaxation, perturbation theory and Allen–Feldman sums in our DFT code, 5 runs (100 atoms): 1,184 to 3,826 s each on 16 vCPUs (AMD EPYC, Intel Xeon).", "r²SCAN+rVV10 relaxation, perturbation theory with a field and Allen–Feldman sums in our DFT code (100 atoms): 3,537 s on 16 vCPUs (AMD EPYC)."]}